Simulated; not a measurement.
{"property": "adsorption energy beyond DFT", "adsorbate": "SiMe3(NMe2)", "adsorbate_name": "(dimethylamino)trimethylsilane", "adsorbate_formula": "C5H15NSi", "surface": "Mo(110), with half a layer of O in threefold hollows (2×1)", "series": ["Adsorption of trimethylsilyl compounds, Me3SiX, on Mo(110), with half a layer of O in threefold hollows (2×1), changing the group X", "Adsorption of SiMe3(NMe2) on metals with adsorbed O, changing the metal, with its usual cover of O", "Adsorption of SiMe3(NMe2) on the metals, nitrides and oxides that meet in selective deposition, changing the surface"], "definition": "The energy of the slab with one adsorbate, less those of the relaxed clean slab and the free adsorbate, so that a negative one means binding. It has no zero-point, thermal or spin–orbit term.", "slab": "The slab was cut from the bulk crystal, with 4 atomic layers. The lowest 2 are held at the bulk's places. Its cell has 64 Mo and 8 O, and one adsorbate on one side, which is 0.89 per nm².", "structures": "A value beyond DFT is from single points on r²SCAN+rVV10's lattice and structures, and not at its own minimum. The structure with the adsorbate is the lowest found in which it stays whole, from poses that learned potentials proposed. Its N is near enough to the surface's Mo for a long or partial bond.", "methods": {"RPA": "Exact exchange and the RPA's correlation on PBEsol's orbitals, with PAW, cutoffs of 570 eV for the orbitals and 200 eV for the response, and the DFT code's own corrections for that cutoff and for the mesh. It takes the whole slab, without spin, in a cell 26 Å high, with a shifted 2×2 mesh, and the free adsorbate in a box. The slab has Fermi–Dirac smearing of 0.1 eV.", "the functionals": "Plane-wave PAW DFT, with a dipole correction and Gaussian smearing of 0.2 eV, extrapolated to none. r²SCAN+rVV10 relaxed the slabs at a cutoff of 570 eV with a Γ-centred 3×3 mesh. rev-vdW-DF2 and vdW-DF2 each relaxed the lowest structure and its references again, with no search of its own (so a looser form may be lower in it) and with the slab scaled to its own lattice, at 510 eV (570 for vdW-DF2). The free adsorbate is in a box, at Γ with 0.01 eV of smearing, relaxed from a conformer that the learned potential OrbMol chose. The DFT code's cutoffs are the middle of a smooth edge, and its single points have its search for lower electronic states. The slab's runs have no spin."}, "known_errors": {"beyond DFT": "This sort of face and adsorbate is unchecked against measurements. Against 16 measured energies of NH₃ and small organic molecules on Cu, Ag, Au and Pt, RPA erred by 0.12 eV (18%) on average, and missed our marks for changes between like cases; r²SCAN+rVV10 erred by 0.22 eV (31%) in the same cases. In tests of convergence alone, a finer mesh or a higher response cutoff moved the RPA by 0.01 eV (1%) on average.", "the functionals": "This sort of face wasn't checked against measurements. On others r²SCAN+rVV10 mostly bound small adsorbates too strongly, with mean errors of 23% for atoms, radicals and CO on bare metals, 31% for other molecules there and 41% on bare conducting compounds. Against the RPA on its own structures, on Cu, Ru, Mo and TiN, r²SCAN+rVV10 bound molecules more strongly by 0.42 eV on average (44%, in 38 cases), and atoms and radicals by 0.45 eV (12%, in 17). rev-vdW-DF2 did so by 21% and 13%. In 70 random cases, two searches that were at least as thorough as this one differed by over 0.05 eV in five (by up to 1.2 eV, or about 50%), and in a sixth only one of them found a minimum with the molecule whole. So a lower structure is missed in a few per cent or more. In 25 cases, 1.3 to 2 times the area moved the energy by 0.02 eV on average (1%), and 0.19 at most. On ten metallic faces two more held layers moved CO's and O's energies by 0.06 eV on average (2%), and by 0.13 at most."}, "notes": ["The pattern of O is borrowed from W(110)."], "adsorption_energy_eV": {"RPA": -0.66, "r²SCAN+rVV10": -0.92, "rev-vdW-DF2": -0.73, "vdW-DF2": -0.72}, "agreement": "All the methods agree on the sign.", "structure": {"about": "In Å, from the slab's nearest atom, with z along the outward normal.", "cell_ang": [[10.891, 0.0, 0.0], [-3.63, 10.268, 0.0], [0.0, 0.0, 29.0]], "adsorbate": ["Si -4.82 -0.75 2.82", "C -5.59 0.94 2.97", "H -5.92 1.37 2.02", "H -6.47 0.84 3.61", "H -4.92 1.66 3.45", "C -6.08 -2.06 2.45", "H -6.76 -2.10 3.31", "H -5.64 -3.05 2.32", "H -6.69 -1.84 1.56", "C -4.15 -1.17 4.53", "H -3.84 -2.22 4.62", "H -4.96 -1.01 5.25", "H -3.31 -0.55 4.84", "C -2.66 0.57 1.94", "N -3.37 -0.70 1.70", "C -2.46 -1.81 2.03", "H -3.25 1.41 1.56", "H -1.69 0.56 1.45", "H -2.48 0.75 3.01", "H -2.96 -2.77 1.91", "H -2.08 -1.74 3.06", "H -1.58 -1.79 1.37"], "nearest_atoms_of_the_slab": ["O 0.00 0.00 0.00", "O -6.37 2.58 0.00", "O -5.54 0.03 0.00", "O -4.59 -2.64 0.00", "O -0.90 2.58 0.00", "Mo -3.98 -0.92 -0.94", "Mo -1.42 -0.84 -1.19", "Mo -2.34 1.75 -1.18", "O 0.89 -2.56 0.01", "Mo -6.88 -0.84 -1.20", "O -3.64 -5.13 0.00", "Mo -3.13 -3.51 -1.12", "Mo -4.94 1.63 -1.12", "Mo -0.51 -3.40 -1.19", "Mo -5.98 -3.40 -1.21", "Mo 0.52 1.63 -1.12", "Mo -8.57 -3.51 -1.12", "Mo -7.79 1.75 -1.19"]}, "run_times": ["the RPA on PBEsol's orbitals, in the DFT code, 2 runs (72 to 94 atoms): 264 to 282 s each on one H200.", "the RPA on PBEsol's orbitals, for the free adsorbate, in the DFT code (22 atoms): 42 s on one H200."]}